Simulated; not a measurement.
{"formula": "SrGaAlS4", "space_group": "P4/nbm", "property": "point defect", "of": {"defect": "S vacancy"}, "method": {"name": "r²SCAN supercell at one k-point, searched from several starting structures in PBEsol, corrected for its size, and set against HSE06's band edges", "program": "VASP 6.6.1, with our DFT code for the band edges and the permittivity, and pydefect 0.10.1 for the correction", "known_error": "Seven anion vacancies' levels were 0.6 eV from measured ones on average; formation energies were 0.5 eV off for Schottky and Frenkel pairs, nearly all in halides, and a like calculation of neutral oxygen vacancies was 0.8 eV off."}, "notes": ["Charges from +2 to 0 were calculated, in a supercell of 56 atoms whose images lie 11.9 Å apart. There, at one mean-value k-point, away from Γ, VASP relaxed eight defect structures with PBEsol, and then, with r²SCAN, the best at each charge that the defect held. A relaxation stops, often at its first step in the second functional, once it is predicted to gain under 4 meV more in the first or 8 meV in the second, and that gain is counted. One that runs out of steps may have up to 50 meV left. The size correction (after Kumagai and Oba) uses a static permittivity of 7.9 to 9.5 by axis.", "The remaining notes are on the crystal's structure and ground state.", "The gap in r²SCAN is typically 20 to 30% too narrow, by our tests."], "caution": "Some of these results are doubtful; see the notes after them.", "values": {"host_band_gap_eV": 3.74, "stable_charges": [2, 0], "further_charges_may_be_stable": true, "transition_levels": [{"charges": "+2/0", "above_valence_band_eV": 1.56, "below_conduction_band_eV": 2.19}], "formation_energy_with_fermi_level_at_valence_band_top_eV": {"+2": -1.34, "+1": 0.29, "0": 1.78}, "formation_energy_with_fermi_level_in_mid_gap_eV": 1.78, "growth_for_these_energies": {"favours_the_defect": "most", "chemical_potentials_from_elements_at_0_K_eV": {"S": -1.57}, "in_equilibrium_with": ["the phases into which the crystal would decompose, in its place", "elemental Ga", "solid SrGa₂S₄ from the Materials Project", "solid SrS from the Materials Project"]}, "opposite_growth": {"chemical_potentials_from_elements_at_0_K_eV": {"S": 0.0}, "in_equilibrium_with": ["the phases into which the crystal would decompose, in its place", "elemental S"], "adds_to_formation_energy_eV": 1.57}, "capture_of_a_carrier": {"charge_before": 2, "captures": "electron", "zero_phonon_line_eV": 2.11, "relaxation_energy_eV": 1.57, "mean_phonon_energy_meV": 12, "huang_rhys_factor": 131.5, "classical_barrier_to_nonradiative_capture_eV": 0.05, "emission_peak_if_radiative_eV": null, "emission_width_at_300_K_eV": null}}, "structure": {"origin_choice": 2, "cell": {"a": 7.487, "c": 5.948}, "sites": [["Sr", "2a", 0.25, 0.25, 0], ["Ga", "2d", 0.75, 0.25, 0.5], ["Al", "2c", 0.75, 0.25, 0], ["S", "8m", 0.0873, 0.9127, 0.2445]], "relaxed_in": "r²SCAN", "starting_structure": "a calculated one, made by putting other elements into a structure from the Materials Project or the Crystallography Open Database and relaxing it with the learned potential PET-OMat"}, "ground_state": {"method": "r²SCAN", "program": "our DFT code", "energy_above_hull_meV_per_atom": 21, "magnetic_order": "none"}, "notes_on_the_results": {"notes": ["Aligned by the mean electrostatic potential, HSE06's valence-band top lies 0.42 eV below r²SCAN's, and its conduction-band bottom 0.22 eV above r²SCAN's, whose gap is 3.11 eV with the supercell's settings. Unless it is said below, a deep level stays put while those edges move, so its depth changes by that edge's shift.", "The level (+2/0) takes more than one electron at once, but there the charge +1 lies 0.07 eV higher, so near that a negative U isn't shown.", "At a charge of +2, one Ga atom nearby moves 1.2 Å away from the site, and then has 4 S at 2.21 to 2.62 Å. At a charge of 0, its nearest Al (at first 2.25 Å away) moves about 0.05 Å inwards, and its nearest Ga (at first 2.30 Å away) moves about 0.3 Å inwards.", "These energies put the crystal 21 meV per atom above its competing phases of other formulas, which is within the functional's error, so it is taken as level with them, which narrows the chemical potentials' range or fixes them.", "At a charge of +2 the defect can capture an electron from the conduction-band bottom, which frees 2.11 eV. The atoms then move, by 11.0 amu^½ Å in mass-weighted distance, and give 1.57 eV to phonons, so the emission peaks at 0.54 eV. Of that relaxation, 0.17 eV is the correction for the cell's size, mostly for the ions' polarisation beyond it. The motion and its forces are only those within the cell. By the forces that set off that motion, the phonons' mean energy is 12 meV, and so the Huang–Rhys factor is 132. That makes the band 0.32 eV wide at half its height in the cold, and 0.68 eV at 300 K. The two states' parabolas cross 0.05 eV up, which is the classical barrier to capture without light. Any error in HSE06's gap passes into these energies. This capture is at the level (+2/+1), 1.63 eV above the valence-band top and 2.11 eV below the conduction-band bottom. That isn't among the levels above, since the state at a charge of +1 misses being stable by 0.07 eV where it comes nearest. In that state, with one unpaired electron and 62% of the atoms' spin on one Ga and one S, its nearest Al (at first 2.25 Å away) moves about 0.15 Å outwards, and its nearest Ga (at first 2.30 Å away) moves about 0.1 Å outwards. Stiff modes rule the phonons' mean energy, so the Huang–Rhys factor is a lower bound. By these energies so much of what the capture frees goes to phonons that it would hardly give light, so its peak and width are only for information. In our tests in GaN, this method's emission peaks were 0.15 to 0.9 eV too low.", "No run was made at a negative charge, since the search stops where PBEsol shows no level of the defect's own for more electrons, so such a state isn't ruled out.", "With the Fermi level less than 0.67 eV above the valence-band top its energy is below zero, so it would form until it had pushed the Fermi level back.", "Only the nearest neighbours are listed, so longer bonds may be left out. HSE06 often makes so wide a gap too narrow, by a few tenths of an eV or, in the widest, by over 2 eV, so levels may lie further from one edge or both than is given, and one just inside the true gap may be missed. The edges' error also passes into the formation energies of charged states, and of those with a shallow or localised carrier."]}, "run_times": {"this_property": ["Our DFT code, r²SCAN single point (14 atoms, 36 k-points): 10 s on 4 vCPUs (AMD EPYC).", "Our DFT code, HSE06 single point with band energies (14 atoms, 16 k-points, bands at 2 k-points): 41 s on 16 vCPUs (AMD EPYC).", "Our DFT code, r²SCAN single point with band energies (14 atoms, 54 k-points, bands at 4 k-points): 9 s on 4 vCPUs (AMD EPYC).", "Our DFT code, r²SCAN DFPT Γ-point phonons, permittivity and Born charges with their ground state (14 atoms, 36 k-points, further k-points of its own for the field's response): 23 s on 16 vCPUs (AMD EPYC).", "pydefect, finite-size charge corrections, 8 runs: 2 to 3 s each on 4 vCPUs (AMD EPYC), summing to 19 s.", "Its runs, timed or not, include those on the perfect crystal, and any on an element, but not those behind its hull of competing phases."]}}